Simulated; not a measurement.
{"formula": "Pb2UO2(PO4)2", "space_group": "P-1", "property": "orbital make-up of the electronic states", "method": {"name": "r²SCAN, with Löwdin's projections of the states", "program": "our DFT code", "known_error": "In our tests on 61 crystals, our DFT code and VASP agreed within 0.05 eV on a centre and 1 point on a share nine times in ten, but another choice of orbitals often changes a share by 10 to 60% of itself, and typically moves a centre by 0.1 eV, or by 0.3 for an early metal's d and 0.7 for a metal's p."}, "notes": ["Our DFT code projects the states on free atoms' orbitals, made orthogonal by Löwdin's method, and our own script averages over energy, so counts and shares are approximate.", "A shell's centre is the mean energy of the middle 80% of its filled states, over all its element's atoms, and its marks are the means around their 10% and 90% points. Its count includes its share of the bonds, so a formally empty shell has one too.", "What a shell has below the lowest energy that is counted, as in the 2s bands of N, O and F, is left out, so its count can be short.", "Energies are from the valence-band top, and states are counted down to −12 eV, or −17 for Pb 6s. A shell may have gaps between its marks, so its centre is a mean and needn't be a level. Weight in a distant band can pull a mark far out, and the centre too.", "In reality the 5f states of U are much changed by spin–orbit coupling and by correlation, which are left out, so their figures are only a rough guide.", "The shares of the highest filled and the lowest empty state are means over any states that are degenerate with them. Those within 0.3 eV can differ, since a flatter band nearby can outweigh that state.", "The rest of the states lies in shells that aren't named, such as most elements' outer s, or in no orbital, as between the atoms. Most metals' empty p shells aren't projected on, so their neighbours' counts and shares take in part of that weight.", "The d shell of U is wide enough to take in part of the neighbours' states, so its weight in the filled states can be too high.", "These states are calculated without spin–orbit coupling, which would split Pb 6p.", "The remaining notes are on the crystal's structure and ground state.", "Where empty 5f levels set the gap, that in r²SCAN can be far narrower than a hybrid functional's, and we haven't tested it against measurement.", "With spin–orbit coupling a gap in r²SCAN is usually too narrow, so it needn't be nearer the real one than the gap without."], "structure": {"cell": {"a": 6.682, "b": 6.873, "c": 10.485, "alpha": 86.09, "beta": 78.15, "gamma": 81.61}, "sites": [["Pb", "2i", 0.233, 0.45, 0.2274], ["Pb", "2i", 0.2259, 0.7993, 0.548], ["U", "2i", 0.3856, 0.1164, 0.8395], ["P", "2i", 0.1329, 0.9663, 0.1823], ["P", "2i", 0.2208, 0.3165, 0.5501], ["O", "2i", 0.0345, 0.1399, 0.851], ["O", "2i", 0.0436, 0.1601, 0.2475], ["O", "2i", 0.0923, 0.1637, 0.5205], ["O", "2i", 0.0876, 0.4829, 0.6329], ["O", "2i", 0.2651, 0.8273, 0.2659], ["O", "2i", 0.2993, 0.0046, 0.0587], ["O", "2i", 0.3371, 0.413, 0.425], ["O", "2i", 0.3569, 0.3631, 0.8921], ["O", "2i", 0.3811, 0.2048, 0.6258], ["O", "2i", 0.4272, 0.8662, 0.7881]], "relaxed_in": "r²SCAN", "starting_structure": "a measured one from the Crystallography Open Database"}, "values": {"filled_shells": {"Pb 6s": {"electrons_per_atom": 1.9, "centre_eV": -4.85, "lower_mark_eV": -7.8, "upper_mark_eV": -0.7}, "Pb 6p": {"electrons_per_atom": 0.8, "centre_eV": -3.22, "lower_mark_eV": -6.4, "upper_mark_eV": -0.7}, "U 6d": {"electrons_per_atom": 1.7, "centre_eV": -3.85, "lower_mark_eV": -6.3, "upper_mark_eV": -2.3}, "U 5f": {"electrons_per_atom": 2.6, "centre_eV": -2.09, "lower_mark_eV": -4.3, "upper_mark_eV": -0.8}, "P 3p": {"electrons_per_atom": 1.0, "centre_eV": -5.1, "lower_mark_eV": -6.3, "upper_mark_eV": -3.0}, "O 2p": {"electrons_per_atom": 4.8, "centre_eV": -2.83, "lower_mark_eV": -6.1, "upper_mark_eV": -0.7}}, "shares_within_0.3_eV_of_the_valence_band_top_percent": {"O 2p": 71, "Pb 6s": 17, "Pb 6p": 6, "U 5f": 4, "the rest": 2}, "shares_within_0.3_eV_of_the_conduction_band_bottom_percent": {"U 5f": 95, "O 2p": 3, "the rest": 1}, "shares_of_the_highest_filled_state_percent": {"O 2p": 73, "Pb 6s": 18, "Pb 6p": 6, "the rest": 2}, "shares_of_the_lowest_empty_state_percent": {"U 5f": 99}}, "ground_state": {"method": "r²SCAN", "program": "our DFT code", "energy_above_hull_meV_per_atom": 0, "magnetic_order": "none"}, "run_times": {"this_property": ["Our DFT code, r²SCAN single point with density of states (30 atoms, 48 k-points, 432-point k-mesh for the density of states): 1.9 min on 16 vCPUs (AMD EPYC)."]}}